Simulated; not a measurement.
{"material": "amorphous Si₀.₉P₀.₁O₁.₇₆N₀.₂ on GaN", "family": "amorphous insulators on GaN and silicon carbide", "design": {"channel": "GaN", "host": "Si", "guest": "P", "share": 0.1, "nitrogen": 0.1}, "what": "one cell of amorphous Si₀.₉P₀.₁O₁.₇₆N₀.₂", "formula": "N8O70P4Si36", "method": "Quenched from the melt with the learned potential PET-MAD, which also gave the vibrations, and relaxed with its cell in r²SCAN (our DFT code). The gap with vibrations is from one snapshot, so its difference from the gap at rest is noisy. A gap is at Γ. It passes over one filled level for every 20 anions, and up to as many empty ones that are spread over fewer than ten atoms. The optical permittivity is from r²SCAN in VASP.", "check_against_measurements": {"summary": "Barriers for holes were compared with 18 photoemission values from three groups, mostly of simple oxides on GaN. A change of insulator within one group's values was 0.63 eV off, against 1.03 eV for predicting no change, but among the metal oxides alone it was hardly better than predicting no change. Barriers for electrons failed the same check (1.6 eV off, no better than no change), and oxynitrides, the interface's own dipole and the other properties are unchecked.", "properties": {"barrier for holes": {"bar": "missed, with an error in a change of 0.63 eV, where 0.5 was allowed and predicting no change gives 1.03", "least_change_taken_as_resolved": "0.65 eV"}}, "failed": {"barrier for electrons": "an error in a change of 1.63 eV, against a bar of 0.50 and 1.60 for predicting no change"}}, "known_limit": "Against 12 measured cases on GaN and SiC, ten of this method's conduction edges were within about 0.8 eV, as often high as low. MgO's was about 3 eV too low, and that of an oxide of Al and Ti 1.5 eV too high. So a change in the barrier for electrons between insulators was no better than predicting none.", "caveats": ["By our own rule, a cell is partly crystallised if its cations' strongest Bragg peak is over half a perfect crystal's. Glassy ones have 0.15 to 0.4 of it, and some lie between.", "The hybrid's gaps of these glasses can miss those of real films by about 2 eV either way. Silica's is 9.9 eV against a measured 8.9 (Afanas'ev and Stesmans, 2000), and MgO's barriers on GaN are 2.3 eV for holes and 0.1 for electrons, against a measured 1.2 and 2.8 (Supardan and colleagues, 2019)."], "quench_ps": 13.8, "partly_crystallised": false, "density_g_cm3": 2.176, "optical_permittivity_zz": 2.154, "gap_ev": {"r2scan": 5.784, "hse06": 6.865, "dielectric_dependent_pbe0": 9.209, "dielectric_dependent_pbe0_with_vibrations": 9.621}, "cations": {"P": {"anions_around": 3.75, "median_bond_angstrom": 1.57}, "Si": {"anions_around": 4.0, "median_bond_angstrom": 1.623}}, "largest_force_left_ev_angstrom": 0.045, "structure_from_learned_potential": {"lattice_angstrom": [[12.098, 0.0, 0.0], [0.0, 12.098, 0.0], [0.0, 0.0, 12.098]], "sites_fractional": [["O", 0.408, 0.1975, 0.5798], ["Si", 0.9418, 0.952, 0.2297], ["Si", 0.1087, 0.1212, 0.5469], ["P", 0.7876, 0.7617, 0.2773], ["O", 0.0486, 0.0245, 0.9228], ["O", 0.7841, 0.0891, 0.4121], ["O", 0.1983, 0.0938, 0.06], ["O", 0.5005, 0.1568, 0.7657], ["O", 0.003, 0.186, 0.0561], ["Si", 0.8936, 0.0291, 0.4615], ["N", 0.5942, 0.5665, 0.673], ["Si", 0.7517, 0.8545, 0.5217], ["O", 0.9083, 0.3878, 0.0533], ["N", 0.5879, 0.1866, 0.4331], ["Si", 0.8015, 0.159, 0.1658], ["Si", 0.0323, 0.8129, 0.7474], ["O", 0.5956, 0.9779, 0.8822], ["Si", 0.7236, 0.627, 0.6503], ["N", 0.4322, 0.5579, 0.8281], ["Si", 0.0223, 0.4004, 0.6412], ["O", 0.2581, 0.7438, 0.1486], ["O", 0.1926, 0.5335, 0.1635], ["O", 0.0397, 0.7354, 0.8599], ["O", 0.647, 0.9381, 0.5312], ["O", 0.9591, 0.9751, 0.3591], ["O", 0.4471, 0.0194, 0.4774], ["Si", 0.5178, 0.4513, 0.6227], ["O", 0.2036, 0.5609, 0.4838], ["Si", 0.9605, 0.6196, 0.6028], ["N", 0.037, 0.537, 0.6861], ["O", 0.3662, 0.1901, 0.3674], ["O", 0.3118, 0.7333, 0.8601], ["Si", 0.7737, 0.591, 0.885], ["O", 0.0344, 0.4498, 0.8961], ["O", 0.2423, 0.3475, 0.3013], ["O", 0.6592, 0.2343, 0.6403], ["O", 0.857, 0.9328, 0.5485], ["O", 0.2826, 0.9552, 0.2], ["Si", 0.5465, 0.9381, 0.4445], ["Si", 0.1138, 0.4871, 0.7947], ["O", 0.9466, 0.9118, 0.7758], ["O", 0.8846, 0.829, 0.2204], ["O", 0.1722, 0.0034, 0.5388], ["Si", 0.2372, 0.2226, 0.3514], ["Si", 0.3733, 0.7808, 0.463], ["O", 0.0744, 0.4792, 0.3337], ["P", 0.3201, 0.6241, 0.8092], ["Si", 0.4511, 0.153, 0.4621], ["Si", 0.933, 0.9643, 0.8971], ["O", 0.7681, 0.191, 0.0424], ["O", 0.9213, 0.8621, 0.9866], ["O", 0.0865, 0.3436, 0.1655], ["O", 0.0034, 0.6375, 0.4771], ["Si", 0.5964, 0.2512, 0.7583], ["O", 0.9837, 0.4079, 0.5104], ["O", 0.3024, 0.2241, 0.7627], ["Si", 0.1534, 0.4288, 0.24], ["Si", 0.241, 0.932, 0.6312], ["O", 0.3049, 0.8032, 0.3515], ["O", 0.6001, 0.954, 0.0892], ["O", 0.3261, 0.0189, 0.6936], ["O", 0.4999, 0.8156, 0.4378], ["Si", 0.9717, 0.2962, 0.1258], ["Si", 0.312, 0.5735, 0.5614], ["O", 0.8948, 0.2656, 0.8779], ["Si", 0.1797, 0.0359, 0.1793], ["Si", 0.6663, 0.1043, 0.3481], ["N", 0.548, 0.3883, 0.7533], ["O", 0.1697, 0.2127, 0.4685], ["O", 0.3882, 0.4668, 0.591], ["O", 0.853, 0.0351, 0.174], ["O", 0.6447, 0.784, 0.9713], ["O", 0.6843, 0.2229, 0.853], ["O", 0.0526, 0.6946, 0.0778], ["O", 0.1501, 0.8659, 0.7069], ["Si", 0.3848, 0.141, 0.7009], ["Si", 0.7957, 0.1813, 0.9126], ["N", 0.1339, 0.3649, 0.718], ["O", 0.7709, 0.6605, 0.7723], ["O", 0.4605, 0.8348, 0.2011], ["O", 0.6368, 0.5539, 0.8949], ["O", 0.113, 0.1546, 0.6764], ["Si", 0.9161, 0.3919, 0.9199], ["O", 0.2221, 0.542, 0.8492], ["Si", 0.1, 0.5922, 0.3996], ["P", 0.6136, 0.9005, 0.9719], ["O", 0.3911, 0.6528, 0.4904], ["Si", 0.0985, 0.1323, 0.9804], ["N", 0.8275, 0.553, 0.5858], ["Si", 0.5814, 0.8911, 0.2106], ["O", 0.1359, 0.2201, 0.8893], ["O", 0.1774, 0.1329, 0.2713], ["O", 0.8328, 0.0532, 0.8927], ["O", 0.9782, 0.1142, 0.518], ["Si", 0.3268, 0.8316, 0.2227], ["O", 0.6877, 0.1662, 0.2335], ["O", 0.5685, 0.3899, 0.5174], ["Si", 0.1511, 0.6637, 0.1682], ["O", 0.1157, 0.6814, 0.2985], ["O", 0.8962, 0.355, 0.6732], ["O", 0.9683, 0.743, 0.6529], ["O", 0.2847, 0.6293, 0.6804], ["Si", 0.9696, 0.7342, 0.977], ["O", 0.8876, 0.2485, 0.2183], ["O", 0.819, 0.4672, 0.8707], ["P", 0.5515, 0.522, 0.8029], ["O", 0.6778, 0.7973, 0.2154], ["O", 0.8587, 0.6539, 0.9689], ["Si", 0.8526, 0.4137, 0.5558], ["O", 0.8066, 0.6434, 0.2774], ["O", 0.772, 0.8177, 0.3932], ["O", 0.72, 0.7468, 0.5903], ["Si", 0.6499, 0.2833, 0.5169], ["O", 0.0641, 0.9647, 0.1769], ["O", 0.7688, 0.3381, 0.4848], ["Si", 0.1712, 0.2387, 0.7627], ["O", 0.3149, 0.8418, 0.5658], ["N", 0.5969, 0.9821, 0.3185]]}, "structure_after_r2scan": {"lattice_angstrom": [[11.965, -0.267, -0.321], [-0.267, 12.108, 0.278], [-0.321, 0.278, 12.487]], "sites_fractional": [["O", 0.4153, 0.199, 0.5686], ["Si", 0.9334, 0.9534, 0.2385], ["Si", 0.1104, 0.121, 0.55], ["P", 0.773, 0.7678, 0.2916], ["O", 0.048, 0.0242, 0.9343], ["O", 0.7843, 0.0998, 0.4071], ["O", 0.2028, 0.0914, 0.0736], ["O", 0.509, 0.1468, 0.7513], ["O", 0.0241, 0.1982, 0.0475], ["Si", 0.8932, 0.0377, 0.4575], ["N", 0.5987, 0.5605, 0.6631], ["Si", 0.7517, 0.8606, 0.5219], ["O", 0.9065, 0.3795, 0.0396], ["N", 0.5896, 0.1945, 0.4225], ["Si", 0.796, 0.1512, 0.1563], ["Si", 0.0357, 0.8119, 0.7544], ["O", 0.5931, 0.9965, 0.9023], ["Si", 0.7296, 0.6251, 0.6436], ["N", 0.4391, 0.5356, 0.8119], ["Si", 0.0253, 0.3998, 0.6478], ["O", 0.2398, 0.7633, 0.1614], ["O", 0.1884, 0.5477, 0.1843], ["O", 0.0401, 0.734, 0.8669], ["O", 0.6495, 0.943, 0.5322], ["O", 0.9548, 0.9855, 0.3612], ["O", 0.4464, 0.0245, 0.4734], ["Si", 0.5211, 0.4452, 0.61], ["O", 0.2029, 0.5545, 0.4751], ["Si", 0.9687, 0.6211, 0.6083], ["N", 0.0426, 0.5341, 0.6931], ["O", 0.3633, 0.1981, 0.3625], ["O", 0.3434, 0.7255, 0.8259], ["Si", 0.7825, 0.5774, 0.8709], ["O", 0.0488, 0.4365, 0.898], ["O", 0.2314, 0.3583, 0.3171], ["O", 0.6639, 0.2343, 0.6295], ["O", 0.8616, 0.9396, 0.5461], ["O", 0.2739, 0.9667, 0.233], ["Si", 0.5448, 0.9459, 0.4461], ["Si", 0.1234, 0.4806, 0.7986], ["O", 0.9557, 0.912, 0.7779], ["O", 0.8772, 0.8271, 0.2362], ["O", 0.1601, 0.9989, 0.5452], ["Si", 0.2325, 0.2286, 0.3556], ["Si", 0.367, 0.7827, 0.4741], ["O", 0.0564, 0.4817, 0.3353], ["P", 0.3334, 0.6107, 0.795], ["Si", 0.4521, 0.158, 0.4548], ["Si", 0.9348, 0.9593, 0.8941], ["O", 0.7692, 0.173, 0.0305], ["O", 0.9162, 0.853, 0.9785], ["O", 0.0817, 0.3582, 0.1693], ["O", 0.0125, 0.6424, 0.4873], ["Si", 0.6051, 0.2447, 0.7437], ["O", 0.9889, 0.4178, 0.5188], ["O", 0.3136, 0.2245, 0.7438], ["Si", 0.1424, 0.4383, 0.2528], ["Si", 0.2389, 0.9276, 0.6319], ["O", 0.2938, 0.7958, 0.3632], ["O", 0.5839, 0.9648, 0.1013], ["O", 0.3291, 0.0179, 0.685], ["O", 0.4926, 0.8236, 0.4463], ["Si", 0.9776, 0.2943, 0.1163], ["Si", 0.311, 0.5627, 0.5575], ["O", 0.9031, 0.256, 0.8753], ["Si", 0.1732, 0.0441, 0.1928], ["Si", 0.6646, 0.1156, 0.3413], ["N", 0.5537, 0.3776, 0.7378], ["O", 0.1791, 0.2085, 0.4727], ["O", 0.3891, 0.457, 0.5772], ["O", 0.8376, 0.0259, 0.1764], ["O", 0.6219, 0.7968, 0.9934], ["O", 0.6934, 0.2187, 0.84], ["O", 0.0422, 0.6928, 0.0826], ["O", 0.1566, 0.8625, 0.7161], ["Si", 0.3898, 0.1407, 0.687], ["Si", 0.7997, 0.1697, 0.9058], ["N", 0.1381, 0.3612, 0.7252], ["O", 0.7791, 0.655, 0.7637], ["O", 0.446, 0.8433, 0.2171], ["O", 0.6469, 0.5352, 0.8794], ["O", 0.1164, 0.153, 0.6747], ["Si", 0.9242, 0.3824, 0.9122], ["O", 0.2338, 0.5411, 0.8527], ["Si", 0.09, 0.5916, 0.4023], ["P", 0.6004, 0.9141, 0.9901], ["O", 0.3917, 0.6568, 0.5061], ["Si", 0.1105, 0.1317, 0.9826], ["N", 0.8321, 0.5542, 0.5857], ["Si", 0.5702, 0.9006, 0.2206], ["O", 0.1632, 0.2033, 0.885], ["O", 0.1663, 0.1455, 0.2727], ["O", 0.8338, 0.0444, 0.8843], ["O", 0.9797, 0.1248, 0.5127], ["Si", 0.3138, 0.8412, 0.2419], ["O", 0.6871, 0.1694, 0.2235], ["O", 0.571, 0.3914, 0.5097], ["Si", 0.138, 0.672, 0.18], ["O", 0.0977, 0.6849, 0.3024], ["O", 0.8963, 0.3496, 0.6689], ["O", 0.9738, 0.742, 0.6588], ["O", 0.2799, 0.6008, 0.6744], ["Si", 0.9661, 0.7292, 0.9752], ["O", 0.895, 0.2351, 0.2013], ["O", 0.8344, 0.4608, 0.8519], ["P", 0.558, 0.5068, 0.7869], ["O", 0.6649, 0.8075, 0.2257], ["O", 0.857, 0.6415, 0.9624], ["Si", 0.8558, 0.418, 0.5552], ["O", 0.7809, 0.6488, 0.3039], ["O", 0.764, 0.8321, 0.3967], ["O", 0.7251, 0.7472, 0.5859], ["Si", 0.6525, 0.2876, 0.5087], ["O", 0.054, 0.9712, 0.186], ["O", 0.772, 0.3461, 0.4783], ["Si", 0.1824, 0.2332, 0.7598], ["O", 0.3067, 0.8408, 0.5679], ["N", 0.5908, 0.9909, 0.3222]]}, "run_times": ["r²SCAN and HSE06 on the channel's crystal in our DFT code (4 atoms): 11 s on 16 vCPUs (Intel Xeon).", "melt, quench and vibrations of the glass with PET-MAD, 6 runs (118 atoms): 2,451 to 3,202 s each on 4 vCPUs (AMD EPYC).", "r²SCAN relaxation of the glass in our DFT code, 5 runs (118 atoms): 135 to 715 s each on 16 vCPUs (AMD EPYC, Intel Xeon).", "levels of the glass in our DFT code, once with HSE06 and twice with dielectric-dependent PBE0, 5 runs (118 atoms): 357 to 1,189 s each on 16 vCPUs (AMD EPYC, Intel Xeon).", "r²SCAN relaxation of the glass in our DFT code, with no result: 418 s on 16 vCPUs (Intel Xeon).", "melt and quench of the insulator on the channel with PET-MAD, 10 runs (298 atoms): 1,027 to 4,419 s each on 16 vCPUs (AMD EPYC, Intel Xeon).", "r²SCAN relaxation of the stack in our DFT code, 10 runs (388 atoms): 448 to 1,323 s each on 16 vCPUs (AMD EPYC, Intel Xeon)."]}